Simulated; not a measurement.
{"material": "amorphous SiO₂/largely crystalline HfO₂ with an oxide layer of 75% Ga and 25% W", "family": "dipole layers between amorphous silica and largely crystalline hafnia", "design": {"dopant": "W", "codopant": "Ga", "share": 75}, "added_cations_1e14_per_cm2": {"Ga": 5.44, "W": 1.81}, "method": "Learned potentials made this structure. NEP89 quenched the two films, and PET-MAD relaxed them, and then, with every mass set to 25 u, melted the middle of the stack at 5000 K, held it at 3200 K for 4.5 ps, cooled it to 1400 K in 9 ps and then to 100 K, and relaxed it. r²SCAN at 500 eV (PAW, Γ point, dipole correction) then relaxed it for up to 12 steps, towards 0.12 eV/Å. Atoms tagged 0 stayed where the potentials put them, and those tagged 2 moved as one body. The undoped stacks' and crystalline oxides' values were calculated beforehand in the DFT code, with the same PAW files. A threshold shift is the vacuum step of a blank, which is the same stack with a layer of HfO₂, less this stack's.", "check_against_measurements": "This method missed its check: for six elements, differences between mean shifts were 0.32 V off, where 0.25 was allowed and predicting no change gives 0.44. That supports a large change's direction, and not its size. The other quantities are unchecked. No measured shift was compared for Ga. No measured shift was compared for W.", "limits": "There is no silicon channel, gate metal or fixed charge, and the layer was put at the interface by hand. The potentials have no explicit long-range electrostatics. PET-MAD's energies favour large dipoles more than r²SCAN's do, so it probably exaggerates differences between layers. The slab's free faces can set its gap. The melt's height is fixed by an assumed volume for each oxide, which the added thickness mostly repeats.", "note": "This is one small glass. Its step scatters from glass to glass by 0.6 to 1.2 V, depending on the layer, so only the mean of many is a prediction. A state's shares are as the DFT code divides it among the atoms, and another division would give other shares.", "zero_of_the_shifts": "The blank only adds HfO₂ to HfO₂, which should shift nothing, yet its vacuum step lies 0.26 ± 0.05 V from that of the stack with no layer, for an unknown cause. So the zero of these shifts is unsure by about that much, and those from the blank were mostly more negative than the measured ones.", "threshold_shift_of_all_cells_V": {"mean": 0.185, "standard_error": 0.071, "cells": 127, "mean_from_the_stack_with_no_layer": 0.453}, "r2SCAN": {"vacuum_step_hafnia_less_silica_eV": -0.908, "slab_gap_eV": 3.375, "highest_filled_state_shares": {"Si": 0.0, "O": 0.95, "Hf": 0.04, "Ga": 0.0, "W": 0.0}, "lowest_empty_state_shares": {"Si": 0.0, "O": 0.38, "Hf": 0.05, "Ga": 0.02, "W": 0.55}, "threshold_shift_V": -0.958, "largest_force_left_eV_per_angstrom": 0.063, "dopants": {"Ga": {"effective_coordination_number": 3.88, "oxygen_bond_angstrom": 1.845, "share_of_its_oxygens_on_Si": 0.24, "share_of_its_oxygens_on_Hf": 0.52}, "W": {"effective_coordination_number": 4.69, "oxygen_bond_angstrom": 1.857, "share_of_its_oxygens_on_Si": 0.1, "share_of_its_oxygens_on_Hf": 0.5}}, "Si_O_Si_bridges": 45, "oxygens_on_one_Si": 6, "O_O_bonds": 0}, "structure_from_the_learned_potentials": {"cell_angstrom": [10.5, 10.5, 29.0], "elements": "Si O O O O Si O Si O O O O O O O O Si O O O O Si Si O Si Si Si Si O O O O O O O O O Si O O O Si Si O O O Si O Si Si Si Si O O Si O O O O O O O Si Si O O Si Si O Si O O O O O O O Hf O O O O O O Hf Hf Hf Hf Hf Hf Hf O O Hf Hf Hf Hf Hf Hf Hf Hf Hf Hf O O O O O Hf O O O Hf O O Hf O O O O O O O O O O O O O Hf O O Hf O O O O O Hf O O O O O O O Ga O Ga O W O Ga O O O O Ga W O O O O Ga O Ga O", "tags": "00000110011001011111111110001000100000011011111001110100100101001111111022111212111212111222212111111221221221112122111222122212221122221112211211111111111111111111111", "positions_angstrom": [[9.438, 1.567, 7.185], [3.667, 6.087, 7.344], [10.252, 8.343, 5.564], [7.912, 2.169, 7.337], [0.241, 3.894, 8.466], [0.562, 9.694, 12.099], [4.569, 1.22, 13.131], [0.986, 3.529, 7.092], [6.335, 0.138, 7.099], [7.08, 5.186, 10.723], [4.174, 9.244, 11.863], [3.45, 8.221, 8.867], [4.907, 9.695, 5.207], [0.94, 2.047, 10.742], [9.073, 8.654, 8.063], [2.414, 6.122, 15.684], [0.384, 6.941, 11.478], [6.114, 0.468, 11.218], [0.983, 5.931, 10.323], [5.443, 0.807, 19.968], [0.798, 6.182, 17.724], [6.363, 6.58, 10.404], [5.167, 10.427, 12.4], [1.248, 8.237, 11.94], [10.339, 5.072, 9.495], [6.342, 1.71, 7.454], [2.511, 9.424, 8.277], [1.383, 8.343, 5.767], [10.006, 9.928, 13.313], [2.467, 2.821, 7.215], [5.47, 8.047, 7.147], [5.261, 2.635, 6.638], [7.549, 2.62, 10.943], [9.355, 0.16, 6.404], [1.267, 4.969, 6.418], [10.402, 2.577, 6.329], [9.43, 6.233, 8.804], [3.481, 10.419, 5.619], [10.253, 1.352, 8.578], [1.878, 10.425, 9.346], [5.215, 6.344, 9.309], [2.72, 5.62, 6.097], [4.194, 2.728, 12.591], [9.523, 4.304, 10.657], [5.909, 1.862, 8.991], [5.786, 7.119, 11.801], [1.406, 1.807, 12.28], [7.583, 8.795, 5.819], [6.082, 9.27, 6.284], [6.134, 1.961, 10.556], [4.897, 8.054, 12.733], [8.884, 7.647, 9.324], [2.229, 6.995, 5.334], [10.277, 10.227, 10.757], [9.071, 9.065, 6.475], [2.196, 9.582, 5.049], [1.8, 0.232, 12.378], [1.453, 8.596, 7.373], [3.56, 4.339, 5.431], [7.319, 7.677, 9.698], [3.37, 10.364, 7.259], [9.594, 7.701, 10.795], [4.518, 7.212, 8.156], [3.714, 2.834, 6.118], [8.584, 1.416, 14.552], [0.102, 6.138, 12.835], [10.026, 0.767, 14.284], [8.083, 4.087, 11.336], [2.59, 2.843, 12.512], [0.569, 0.772, 9.809], [4.914, 2.859, 11.15], [3.457, 1.497, 5.188], [0.278, 9.9, 21.925], [3.782, 2.126, 22.133], [3.76, 6.407, 18.26], [0.281, 0.271, 15.624], [8.954, 8.784, 20.232], [7.281, 0.654, 23.514], [2.578, 3.547, 16.049], [7.276, 9.9, 21.926], [0.257, 1.303, 18.502], [3.822, 3.466, 18.436], [1.992, 3.52, 20.311], [5.528, 7.061, 23.944], [7.343, 5.018, 19.732], [3.78, 0.652, 23.512], [8.833, 7.716, 18.335], [7.268, 10.203, 19.837], [2.118, 7.606, 18.541], [2.029, 8.491, 22.409], [9.03, 3.244, 22.429], [9.027, 4.618, 23.898], [2.03, 1.804, 23.949], [5.557, 7.546, 18.509], [5.529, 8.491, 22.409], [0.222, 10.256, 19.893], [2.04, 2.236, 18.72], [5.61, 2.394, 18.704], [3.832, 4.968, 19.835], [4.763, 3.489, 15.593], [3.744, 10.178, 19.885], [7.278, 5.91, 23.524], [3.778, 5.911, 23.523], [5.496, 8.761, 20.255], [9.028, 7.06, 23.944], [5.528, 9.865, 23.876], [8.945, 2.522, 16.916], [2.027, 4.618, 23.898], [5.53, 3.243, 22.43], [3.846, 8.91, 18.293], [6.819, 3.148, 15.144], [3.323, 0.838, 18.026], [0.278, 5.91, 23.522], [0.863, 3.825, 17.998], [3.777, 4.651, 21.944], [0.28, 0.654, 23.512], [7.248, 6.435, 18.198], [5.363, 7.945, 16.339], [10.498, 4.606, 15.257], [0.278, 4.652, 21.942], [5.529, 4.619, 23.898], [7.279, 4.653, 21.943], [2.073, 8.765, 20.24], [0.279, 2.129, 22.134], [9.032, 9.863, 23.877], [2.028, 7.06, 23.942], [5.508, 3.585, 20.383], [3.779, 7.374, 22.127], [0.278, 7.374, 22.126], [9.029, 8.49, 22.409], [7.381, 1.215, 18.303], [9.144, 3.552, 20.068], [2.031, 3.243, 22.429], [9.03, 1.803, 23.951], [7.279, 7.374, 22.126], [7.281, 2.128, 22.135], [7.188, 8.938, 18.294], [9.243, 6.097, 19.645], [0.365, 4.929, 19.747], [5.532, 1.803, 23.951], [2.03, 9.866, 23.878], [2.001, 6.081, 20.027], [4.097, 7.261, 13.816], [3.774, 9.899, 21.924], [8.979, 0.794, 20.19], [0.235, 8.904, 18.381], [5.748, 9.504, 15.417], [5.914, 9.292, 13.452], [0.199, 9.113, 16.372], [8.28, 4.201, 12.938], [1.365, 4.865, 16.395], [0.274, 2.015, 13.439], [9.774, 4.803, 13.621], [9.337, 7.956, 16.422], [6.989, 3.766, 18.312], [5.092, 5.246, 16.125], [4.158, 10.342, 15.318], [9.04, 2.138, 18.794], [7.503, 1.799, 16.104], [5.522, 1.948, 16.716], [2.055, 0.821, 20.223], [5.554, 6.07, 20.0], [7.144, 10.482, 15.941], [4.238, 6.708, 15.53], [4.621, 3.806, 13.662], [3.246, 9.971, 16.758], [1.984, 8.642, 16.582]]}, "structure_after_r2SCAN": {"cell_angstrom": [10.5, 10.5, 29.0], "elements": "Si O O O O Si O Si O O O O O O O O Si O O O O Si Si O Si Si Si Si O O O O O O O O O Si O O O Si Si O O O Si O Si Si Si Si O O Si O O O O O O O Si Si O O Si Si O Si O O O O O O O Hf O O O O O O Hf Hf Hf Hf Hf Hf Hf O O Hf Hf Hf Hf Hf Hf Hf Hf Hf Hf O O O O O Hf O O O Hf O O Hf O O O O O O O O O O O O O Hf O O Hf O O O O O Hf O O O O O O O Ga O Ga O W O Ga O O O O Ga W O O O O Ga O Ga O", "tags": "00000110011001011111111110001000100000011011111001110100100101001111111022111212111212111222212111111221221221112122111222122212221122221112211211111111111111111111111", "positions_angstrom": [[9.438, 1.567, 7.185], [3.667, 6.087, 7.344], [10.252, 8.343, 5.564], [7.912, 2.169, 7.337], [0.241, 3.894, 8.466], [0.581, 9.775, 12.161], [4.552, 1.31, 13.152], [0.986, 3.529, 7.092], [6.335, 0.138, 7.099], [7.097, 5.254, 10.808], [4.197, 9.307, 11.955], [3.45, 8.221, 8.867], [4.907, 9.695, 5.207], [0.955, 2.087, 10.723], [9.073, 8.654, 8.063], [2.459, 6.375, 15.837], [0.399, 6.997, 11.47], [6.117, 0.536, 11.257], [0.995, 5.974, 10.316], [5.46, 1.159, 20.116], [0.845, 6.494, 17.857], [6.362, 6.631, 10.45], [5.174, 10.517, 12.453], [1.236, 8.309, 11.955], [10.358, 5.088, 9.501], [6.342, 1.71, 7.454], [2.511, 9.424, 8.277], [1.383, 8.343, 5.767], [10.072, 10.044, 13.41], [2.467, 2.821, 7.215], [5.47, 8.047, 7.147], [5.261, 2.635, 6.638], [7.563, 2.687, 10.979], [9.355, 0.16, 6.404], [1.267, 4.969, 6.418], [10.402, 2.577, 6.329], [9.43, 6.233, 8.804], [3.481, 10.419, 5.619], [10.253, 1.352, 8.578], [1.853, 10.412, 9.345], [5.22, 6.38, 9.342], [2.72, 5.62, 6.097], [4.201, 2.822, 12.61], [9.539, 4.334, 10.664], [5.94, 1.881, 9.006], [5.813, 7.222, 11.844], [1.42, 1.896, 12.269], [7.583, 8.795, 5.819], [6.082, 9.27, 6.284], [6.156, 2.022, 10.579], [4.961, 8.145, 12.828], [8.884, 7.648, 9.322], [2.229, 6.995, 5.334], [10.275, 10.297, 10.825], [9.071, 9.065, 6.475], [2.196, 9.582, 5.049], [1.822, 0.322, 12.392], [1.453, 8.596, 7.373], [3.56, 4.339, 5.431], [7.326, 7.698, 9.713], [3.37, 10.364, 7.259], [9.616, 7.745, 10.772], [4.518, 7.212, 8.156], [3.714, 2.834, 6.118], [8.642, 1.524, 14.678], [0.116, 6.183, 12.818], [10.085, 0.907, 14.355], [8.118, 4.146, 11.388], [2.603, 2.938, 12.462], [0.567, 0.792, 9.824], [4.95, 2.936, 11.18], [3.457, 1.497, 5.188], [0.312, 10.275, 22.108], [3.816, 2.501, 22.316], [3.805, 6.702, 18.416], [0.387, 0.493, 15.693], [8.996, 9.142, 20.403], [7.315, 1.029, 23.697], [2.59, 3.81, 16.224], [7.311, 10.274, 22.11], [0.263, 1.65, 18.672], [3.863, 3.765, 18.64], [2.021, 3.869, 20.484], [5.563, 7.435, 24.128], [7.389, 5.369, 19.932], [3.814, 1.027, 23.695], [8.859, 8.052, 18.526], [7.286, 10.544, 20.013], [2.158, 7.92, 18.717], [2.063, 8.866, 22.592], [9.064, 3.619, 22.612], [9.062, 4.993, 24.081], [2.064, 2.179, 24.132], [5.592, 7.869, 18.708], [5.564, 8.865, 22.592], [0.237, 10.613, 20.072], [2.067, 2.565, 18.886], [5.683, 2.75, 18.878], [3.862, 5.293, 20.011], [4.753, 3.651, 15.652], [3.765, 10.515, 20.055], [7.312, 6.285, 23.707], [3.813, 6.286, 23.706], [5.52, 9.116, 20.443], [9.062, 7.434, 24.127], [5.562, 10.24, 24.059], [8.916, 2.788, 17.0], [2.061, 4.993, 24.081], [5.564, 3.617, 22.613], [3.894, 9.225, 18.465], [6.802, 3.255, 15.134], [3.288, 1.128, 18.16], [0.313, 6.285, 23.705], [0.878, 4.146, 18.159], [3.811, 5.025, 22.127], [0.314, 1.029, 23.695], [7.283, 6.757, 18.392], [5.377, 8.165, 16.496], [10.526, 4.864, 15.368], [0.312, 5.027, 22.126], [5.563, 4.994, 24.081], [7.314, 5.027, 22.126], [2.118, 9.111, 20.41], [0.314, 2.504, 22.317], [9.066, 10.238, 24.06], [2.062, 7.435, 24.126], [5.558, 3.945, 20.555], [3.813, 7.749, 22.31], [0.312, 7.748, 22.309], [9.064, 8.864, 22.592], [7.416, 1.51, 18.452], [9.206, 3.885, 20.249], [2.065, 3.618, 22.612], [9.064, 2.177, 24.134], [7.313, 7.748, 22.309], [7.315, 2.503, 22.318], [7.208, 9.258, 18.485], [9.292, 6.442, 19.832], [0.4, 5.256, 19.931], [5.566, 2.178, 24.134], [2.064, 10.24, 24.06], [2.033, 6.423, 20.194], [4.221, 7.365, 13.957], [3.808, 10.274, 22.107], [8.994, 1.148, 20.363], [0.286, 9.234, 18.565], [5.745, 9.689, 15.516], [5.937, 9.428, 13.54], [0.261, 9.392, 16.56], [8.362, 4.266, 12.983], [1.378, 5.143, 16.544], [0.298, 2.132, 13.44], [9.842, 4.874, 13.699], [9.353, 8.296, 16.62], [7.125, 4.066, 18.541], [5.124, 5.388, 16.201], [4.196, 10.602, 15.461], [9.041, 2.484, 18.932], [7.52, 1.992, 16.186], [5.568, 2.265, 16.9], [2.086, 1.178, 20.397], [5.581, 6.418, 20.187], [7.105, 10.689, 16.114], [4.285, 6.897, 15.712], [4.577, 3.895, 13.708], [3.283, 10.253, 16.916], [2.035, 8.909, 16.752]]}, "run_times": ["melt and quench of 2 cells with the learned potential PET-MAD, 64 runs (167 atoms): 2,090 to 6,713 s each on 4 vCPUs (AMD EPYC, Intel Xeon).", "r²SCAN relaxation, 127 runs (167 atoms): 114 to 1,337 s each on 16 vCPUs (AMD EPYC, Intel Xeon).", "HSE06 single point, 4 runs (167 atoms): 432 to 1,443 s each on 16 vCPUs (AMD EPYC, Intel Xeon)."]}